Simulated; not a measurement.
{"formula": "GdRhI", "space_group": "P-3m1", "property": "Bader charges", "method": {"name": "r²SCAN+rVV10, with Bader's analysis of the density", "program": "our DFT code", "known_error": "In our tests on over 100 crystals, our DFT code's and VASP's mean charges of an element differed by 0.01 e in the median, and by about 0.3 e at most, in perchlorates, where our DFT code's match a calculation with all the electrons."}, "notes": ["A Bader charge is not an oxidation state: in a salt it's usually smaller, and in an alloy it also counts how the atoms share the space.", "Our own script averages the atoms' charges, and gives any maximum of the density on a bond between two like atoms of a non-metal or metalloid to those atoms.", "Electrons between the atoms, as in an electride, count as an atom's unless the density has a maximum there.", "The values leave out spin–orbit coupling.", "The remaining notes are on the crystal's structure and ground state.", "Without a U, r²SCAN+rVV10 can turn an insulating oxide or halide with moments into a metal."], "caution": "The crystal's structure or ground state is in some doubt; see the notes after the results.", "values": {"mean_charges_e": {"Gd": 1.69, "Rh": -1.02, "I": -0.67}, "mean_basin_volumes_Å3": {"Gd": 18.1, "Rh": 22.4, "I": 46.9}}, "structure": {"cell": {"a": 4.27, "c": 11.072}, "sites": [["Gd", "2c", 0, 0, 0.1611], ["Rh", "2d", "1/3", "2/3", 0.0036], ["I", "2d", "1/3", "2/3", 0.6534]], "relaxed_in": "r²SCAN+rVV10", "starting_structure": "a calculated one from the Alexandria database"}, "ground_state": {"method": "r²SCAN+rVV10", "program": "our DFT code", "energy_above_hull_meV_per_atom": 10, "magnetic_order": "antiferromagnetic", "kind_of_order_is_decided_in_this_method": false}, "notes_on_the_results": {"notes": ["The remaining notes are on the crystal's structure and ground state.", "The magnetic order is undecided, since the lowest states are too close to rank with confidence.", "r²SCAN+rVV10 can choose the wrong magnetic order in a metal."]}, "run_times": {"this_property": ["Our DFT code, r²SCAN+rVV10 single point with Bader charges (12 atoms, 288 k-points, spin-polarised): 2.5 min on 16 vCPUs (Intel Xeon)."]}}